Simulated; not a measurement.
{"formula": "CdSnP2", "space_group": "I-42d", "property": "point defect", "of": {"defect": "P vacancy"}, "method": {"name": "r²SCAN+rVV10 supercell at one k-point, searched from several starting structures in PBEsol, corrected for its size, and set against HSE06's band edges", "program": "VASP 6.6.1, with our DFT code for the band edges and the permittivity, and pydefect 0.10.1 for the correction", "known_error": "Seven anion vacancies' levels were 0.6 eV from measured ones on average; formation energies were 0.5 eV off for Schottky and Frenkel pairs, nearly all in halides, and a like calculation of neutral oxygen vacancies was 0.8 eV off."}, "notes": ["Charges from +3 to −1 were calculated, in a supercell of 48 atoms whose images lie 11.0 Å apart. There, at one mean-value k-point, away from Γ, VASP relaxed twelve defect structures with PBEsol, and then, with r²SCAN+rVV10, the best at each charge that the defect held. A relaxation stops, often at its first step in the second functional, once it is predicted to gain under 4 meV more in the first or 8 meV in the second, and that gain is counted. One that runs out of steps may have up to 50 meV left. The size correction (after Kumagai and Oba) uses a static permittivity of 13.2 to 13.4 by axis."], "caution": "The crystal's structure or ground state is in some doubt; see the notes after the results.", "values": {"host_band_gap_eV": 1.2, "stable_charges": [1, 0, -1], "transition_levels": [{"charges": "+1/0", "above_valence_band_eV": 0.52, "below_conduction_band_eV": 0.68}, {"charges": "0/-1", "above_valence_band_eV": 0.82, "below_conduction_band_eV": 0.38}], "formation_energy_with_fermi_level_at_valence_band_top_eV": {"+1": 0.9, "0": 1.42, "-1": 2.23}, "formation_energy_with_fermi_level_in_mid_gap_eV": 1.42, "growth_for_these_energies": {"favours_the_defect": "most", "chemical_potentials_from_elements_at_0_K_eV": {"P": -0.33}, "in_equilibrium_with": ["elemental Cd", "elemental Sn"]}, "opposite_growth": {"chemical_potentials_from_elements_at_0_K_eV": {"P": -0.05}, "in_equilibrium_with": ["solid CdP₄ from the Materials Project", "solid SnP₂ (structure by analogy)"], "adds_to_formation_energy_eV": 0.27}, "unpaired_electrons": {"+1": 0, "0": 1, "-1": 0}, "capture_of_a_carrier": {"charge_before": 1, "captures": "electron", "zero_phonon_line_eV": 0.68, "relaxation_energy_eV": 0.19, "mean_phonon_energy_meV": 22, "huang_rhys_factor": 8.4, "classical_barrier_to_nonradiative_capture_eV": 0.33, "emission_peak_if_radiative_eV": 0.49, "emission_width_at_300_K_eV": 0.24}}, "structure": {"cell": {"a": 5.91, "c": 11.553}, "sites": [["Cd", "4a", 0, 0, 0], ["Sn", "4b", 0, 0, 0.5], ["P", "8d", 0.2571, 0.25, 0.125]], "relaxed_in": "r²SCAN+rVV10", "starting_structure": "a calculated one from the Materials Project"}, "ground_state": {"method": "r²SCAN+rVV10", "program": "our DFT code", "energy_above_hull_meV_per_atom": 0, "magnetic_order": "none"}, "notes_on_the_results": {"notes": ["Aligned by the mean electrostatic potential, HSE06's valence-band top lies 0.24 eV below r²SCAN+rVV10's, and its conduction-band bottom 0.15 eV above r²SCAN+rVV10's, whose gap is 0.81 eV with the supercell's settings. These values leave out spin–orbit coupling, which hardly changes the ground state's gap. Unless it is said below, a deep level stays put while those edges move, so its depth changes by that edge's shift.", "At a charge of +1, its 2 nearest Sn (at first 2.52 Å away) move about 0.3 Å inwards, and its 2 nearest Cd (at first 2.56 Å away) move about 0.4 Å outwards. At a charge of 0, with one unpaired electron and 64% of the atoms' spin on two Sn and two P, its 2 nearest Sn (at first 2.52 Å away) move about 0.35 Å inwards, and its 2 nearest Cd (at first 2.56 Å away) move about 0.35 Å outwards. At a charge of −1, its 2 nearest Sn (at first 2.52 Å away) move about 0.4 Å inwards, and its 2 nearest Cd (at first 2.56 Å away) move about 0.2 Å outwards.", "At a charge of +1 the defect can capture an electron from the conduction-band bottom, which frees 0.68 eV. The atoms then move, by 3.5 amu^½ Å in mass-weighted distance, and give 0.19 eV to phonons, so the emission peaks at 0.49 eV. Of that relaxation, 0.03 eV is the correction for the cell's size, mostly for the ions' polarisation beyond it. The motion and its forces are only those within the cell. By the forces that set off that motion, the phonons' mean energy is 22 meV, and so the Huang–Rhys factor is 8.4. That makes the band 0.15 eV wide at half its height in the cold, and 0.24 eV at 300 K. The two states' parabolas cross 0.33 eV up, which is the classical barrier to capture without light. Any error in HSE06's gap passes into these energies. Stiff modes rule the phonons' mean energy, so the Huang–Rhys factor is a lower bound. In our tests in GaN, this method's emission peaks were 0.15 to 0.9 eV too low.", "The remaining notes are on the crystal's structure and ground state.", "At its size, the gap in r²SCAN+rVV10 is typically 20 to 40% too narrow, by our tests, and can be under half the real one."]}, "run_times": {"this_property": ["Our DFT code, r²SCAN single point, 2 runs (8 atoms): 8 s (75 k-points) and 13 s (200 k-points) on 4 vCPUs (AMD EPYC).", "Our DFT code, r²SCAN single point with band energies, 3 runs (8 atoms): from 8 s (5×5×5 k-mesh, bands at 4 k-points) to 20 s (147 k-points, bands at 70 k-points) on 4 vCPUs (AMD EPYC), summing to 37 s.", "Our DFT code, HSE06 single point (8 atoms, 75 k-points): 27 s on 16 vCPUs (AMD EPYC).", "Our DFT code, r²SCAN DFPT Γ-point phonons, permittivity and Born charges with their ground state (8 atoms, 147 k-points, 147-point k-mesh for the density and further k-points of its own for the field's response): 46 s on 16 vCPUs (AMD EPYC).", "pydefect, finite-size charge corrections, 12 runs: 2 to 3 s each on 4 vCPUs (AMD EPYC), summing to 27 s.", "Its runs, timed or not, include those on the perfect crystal, and any on an element, but not those behind its hull of competing phases."]}}